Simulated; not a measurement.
{"formula": "K3LiPd2O6", "space_group": "C2/m", "property": "orbital make-up of the electronic states", "method": {"name": "r²SCAN, with Löwdin's projections of the states", "program": "our DFT code", "known_error": "In our tests on 61 crystals, our DFT code and VASP agreed within 0.05 eV on a centre and 1 point on a share nine times in ten, but another choice of orbitals often changes a share by 10 to 60% of itself, and typically moves a centre by 0.1 eV, or by 0.3 for an early metal's d and 0.7 for a metal's p."}, "notes": ["Our DFT code projects the states on free atoms' orbitals, made orthogonal by Löwdin's method, and our own script averages over energy, so counts and shares are approximate.", "A shell's centre is the mean energy of the middle 80% of its filled states, over all its element's atoms, and its marks are the means around their 10% and 90% points. Its count includes its share of the bonds, so a formally empty shell has one too.", "What a shell has below the lowest energy that is counted, as in the 2s bands of N, O and F, is left out, so its count can be short.", "Energies are from the valence-band top, and states are counted down to −12 eV, or −17 for K 3p. A shell may have gaps between its marks, so its centre is a mean and needn't be a level. Weight in a distant band can pull a mark far out, and the centre too.", "The shares of the highest filled and the lowest empty state are means over any states that are degenerate with them. Those within 0.3 eV can differ, since a flatter band nearby can outweigh that state.", "The rest of the states lies in shells that aren't named, such as most elements' outer s, or in no orbital, as between the atoms. Most metals' empty p shells aren't projected on, so their neighbours' counts and shares take in part of that weight.", "The remaining notes are on the crystal's structure and ground state.", "In our tests on compounds of Rh, Ir, Pd, Pt or Au with oxygen or a halogen, the gap in r²SCAN was typically 30 to 50% narrower than HSE06's, which may itself be too wide."], "structure": {"cell": {"a": 5.429, "b": 9.418, "c": 6.12, "beta": 107.2}, "sites": [["K", "2a", 0, 0, 0], ["K", "4g", 0, 0.3399, 0], ["Li", "2d", 0, 0.5, 0.5], ["Pd", "4h", 0, 0.1668, 0.5], ["O", "4i", 0.2102, 0, 0.6734], ["O", "8j", 0.2336, 0.3253, 0.6765]], "relaxed_in": "r²SCAN", "starting_structure": "a calculated one from the Alexandria database"}, "values": {"filled_shells": {"K 3p": {"electrons_per_atom": 5.9, "centre_eV": -12.97, "lower_mark_eV": -13.8, "upper_mark_eV": -12.6}, "Pd 4d": {"electrons_per_atom": 7.9, "centre_eV": -3.47, "lower_mark_eV": -5.5, "upper_mark_eV": -0.5}, "O 2p": {"electrons_per_atom": 5.0, "centre_eV": -2.4, "lower_mark_eV": -5.1, "upper_mark_eV": -0.5}}, "shares_within_0.3_eV_of_the_valence_band_top_percent": {"O 2p": 66, "Pd 4d": 30, "the rest": 4}, "shares_within_0.3_eV_of_the_conduction_band_bottom_percent": {"O 2p": 46, "Pd 4d": 44, "the rest": 10}, "shares_of_the_highest_filled_state_percent": {"O 2p": 68, "Pd 4d": 30, "the rest": 3}, "shares_of_the_lowest_empty_state_percent": {"Pd 4d": 45, "O 2p": 42, "the rest": 13}}, "ground_state": {"method": "r²SCAN", "program": "our DFT code", "energy_above_hull_meV_per_atom": 6, "magnetic_order": "none"}, "notes_on_the_results": {"notes": ["The highest energy at which K 3p holds most of the states is −12.38 eV, and the next band begins 6.70 eV above that."]}, "run_times": {"this_property": ["Our DFT code, r²SCAN single point with density of states (12 atoms, 180 k-points, 1,440-point k-mesh for the density of states): 43 s on 16 vCPUs (Intel Xeon)."]}}